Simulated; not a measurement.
{"title": "On fluorinated monoclinic ZrO₂(-111), with 18.0 F per nm², one Zr atom takes 1 hfac in exchange for the surface's halide", "sort": "ligand exchange", "process": "A model of a step in thermal atomic layer etching. Materials and reagents are varied systematically, so this pair needn't be a known or workable etch.", "surface": "fluorinated monoclinic ZrO₂(-111), with 18.0 F per nm². The reacting atom is one of the top Zr atoms, chosen for its bonds to F. As prepared it has 5 F and 3 O as neighbours, of which 1 F is terminal. But the starting surface here is a rebuilt form that a search found, 0.85 eV below the prepared one in r²SCAN+rVV10, in which the Zr atom has already come out onto the surface, 6.4 Å from its site, and has 6 F as neighbours. An O and an F have also traded sites 8 Å from that atom, which gives 0.2 eV of that gain.", "notation": "Each energy is that of its equation's right side less the left, so it's negative where energy is released. What isn't in square brackets is a gas. hfac is hexafluoroacetylacetonate.", "series": [{"series": "On fluorides and fluorinated surfaces, a metal atom takes 1 hfac in exchange for the surface's halide", "what_changes": "the surface", "here": "fluorinated monoclinic ZrO₂(-111), with 18.0 F per nm²"}, {"series": "On fluorinated monoclinic ZrO₂(-111), with 18.0 F per nm², one Zr atom takes 1 of an anionic ligand in exchange for the surface's halide", "what_changes": "the ligand", "here": "hfac"}, {"series": "On fluorinated monoclinic ZrO₂(-111), with 18.0 F per nm², one Zr atom takes one hfac after another", "what_changes": "their number", "here": 1}], "method": {"slab": "The slab was cut from the bulk crystal, with 3 trilayers, of which the lowest is held. Some of the top layer's O were each exchanged for two F, at places that were sought with the learned potential PET-MAD and ranked in r²SCAN+rVV10. That layer is an oxyfluoride, with about a quarter of the F below the surface. Its back has the same ending, which is held too. For this record DFT relaxed all but the 48 held atoms of the slab's 132 (Zr₃₆O₄₈F₄₈), in a periodic cell of 11.97 by 12.18 Å at 114° (1.33 nm²) that is 30 Å high.", "dft": "Plane-wave PAW DFT in our DFT code, with a cutoff of 570 eV (around which the plane waves fade out), the Γ point alone, Gaussian smearing of 0.02 eV and a dipole correction. Each gas is one molecule in a box, at the same cutoff. Structures were converged on r²SCAN+rVV10's own forces, to 0.03 eV/Å unless a doubt says otherwise, by our optimiser, in which a learned potential only chooses the next point. Each energy is then a single point with a search for lower electronic states, magnetic ones included. The values in HSE06-D3(BJ), rev-vdW-DF2, RPBE and ωB97M-V are such single points on r²SCAN+rVV10's structures, and not those methods' own minima or saddles. RPBE has no dispersion term, so can put a state that dispersion binds, as it does a large adsorbed molecule, far too high.", "search": "Each changed surface was searched with the potential PET-MAD-S 1.6, learned from r²SCAN without spin, with D3(BJ) added, in 528 to 768 relaxations from random starts, short hot dynamics, ligands placed anew and hops of anions. Only forms in which every ligand is whole and bonded to the reacting atom, and no other metal atom has moved by over 1.6 Å, were counted. Those counts include a deeper search, from new starts and with more moves of anions, for the starting surface, the surface with 1 hfac on its Zr atom and 1 F fewer and the surface without its Zr atom and 4 F. The prepared surface stays the start unless DFT puts another form over 0.1 eV lower. A further search began from a form of the state before that DFT had relaxed. The vacancy was also searched without the limit on moves, which found nothing over 0.1 eV below the given form. More starts were then made from these states' forms and their relatives' (with other ligands, or more or fewer, on this slab or a like one), and most were first relaxed and ranked with a second learned potential. Such a start led DFT to the given form of [the starting surface], [the surface with 1 hfac on its Zr atom and 1 F fewer] and [the surface without its Zr atom and 4 F]. This record's counts and times leave out that ranking, and the starts that weren't kept. Molecules' shapes and spins were searched with the learned potential OrbMol-v2. DFT relaxed the lowest one or few of each, and its own lowest is given. A lower form may exist."}, "known_errors": ["This sort missed our check against the temperatures at which chlorosilanes and TiCl₄ begin to etch fluoride powders, which tests only an order. Over 17 cases, the energy of an atom's whole removal from one flat face in r²SCAN+rVV10 put 28 of 38 like pairs (74%) in the measured order, where the mark was 75% and chance gives 50%. Those cases rest on seven slabs, and no other ligand or sort of surface was tested.", "A search with twice the effort and another seed led DFT to a form of one of the changed surfaces over 0.1 eV lower in 11 of 46 repeated cases (by up to 1.33 eV). Those repeats were made without any deeper search. On halides, slabs with 1.5 to 2.1 times the atoms changed 12 cases' energies by 0.076 eV on average (2.1% of their mean size), and by at most 0.22. VASP, on the same structures and where it found the same total moments, changed 26 cases' energies by 0.035 eV on average (1.3% of their mean size), and by at most 0.18. A finer k-mesh changed 24 cases' energies by 0.007 eV on average (0.2% of their mean size), and by at most 0.08.", "With two or more ligands on the atom, one search alone can miss a far lower form. ", "Molecules and crystals passed our check of the changes between like cases, against measured or tabulated enthalpies, which include the vibrations that these energies lack. r²SCAN+rVV10's mean errors, with their shares of the enthalpies' mean size, were 0.17 eV (5%) for 19 sublimations of halides, 0.10 eV (9%) for 13 gaseous dimers and adducts, 0.31 eV (33%) for 9 gas reactions that each exchange two to four F for Cl (half of it from InF₃ alone) and 0.33 eV (35%) for 4 reactions that form gaseous acetylacetonates. In the first two groups its values mostly lie above the enthalpies. On r²SCAN+rVV10's structures the four shares were 4, 8, 50 and 52% in HSE06-D3(BJ); 11, 10, 39 and 46% in rev-vdW-DF2; 43, 42, 41 and 53% in RPBE; 4, 5, 35 and 24% in ωB97M-V.", "Energies are electronic ones, extrapolated to no smearing, with no zero-point, thermal or entropy terms and no spin–orbit coupling. They hold for this slab and coverage, and the slab's size wasn't varied for this case.", "These are differences between minima. No barrier was calculated, nor any decomposition of the ligands, and each gas is the one written molecule, though some would condense or form larger ones."], "doubts": ["Some of these results are doubtful; see the notes after them."], "values": [{"quantity": "energy to take up the last ligand from its acid", "definition": "[the starting surface] + Hhfac → [the surface with 1 hfac on its Zr atom and 1 F fewer] + HF", "eV": {"r²SCAN+rVV10": -0.64, "HSE06-D3(BJ)": -0.58, "rev-vdW-DF2": -0.28, "RPBE": 1.19, "ωB97M-V": -0.75}, "agreement": "The 4 methods with dispersion agree on the sign, and span 0.47 eV, or 73% of r²SCAN+rVV10's value. RPBE, without dispersion, has the opposite sign to r²SCAN+rVV10."}, {"quantity": "energy for the atom to leave with its ligands", "definition": "[the surface with 1 hfac on its Zr atom and 1 F fewer] → [the surface without its Zr atom and 4 F] + ZrF₃(hfac)", "eV": {"r²SCAN+rVV10": 3.21, "HSE06-D3(BJ)": 2.97, "rev-vdW-DF2": 2.4, "RPBE": -0.07, "ωB97M-V": 3.34}, "agreement": "The 4 methods with dispersion agree on the sign, and span 0.94 eV, or 29% of r²SCAN+rVV10's value. RPBE, without dispersion, has the opposite sign to r²SCAN+rVV10."}, {"quantity": "energy for the atom to leave as its plain halide", "definition": "[the starting surface] → [the surface without its Zr atom and 4 F] + ZrF₄", "eV": {"r²SCAN+rVV10": 2.66, "HSE06-D3(BJ)": 2.46, "rev-vdW-DF2": 2.09, "RPBE": 0.89, "ωB97M-V": 2.71}, "agreement": "The 4 methods with dispersion agree on the sign, and span 0.62 eV, or 23% of r²SCAN+rVV10's value. RPBE, without dispersion, has the same sign as r²SCAN+rVV10."}, {"quantity": "energy of the whole removal from this site", "definition": "[the starting surface] + Hhfac → [the surface without its Zr atom and 4 F] + ZrF₃(hfac) + HF", "eV": {"r²SCAN+rVV10": 2.57, "HSE06-D3(BJ)": 2.39, "rev-vdW-DF2": 2.12, "RPBE": 1.13, "ωB97M-V": 2.58}, "agreement": "The 4 methods with dispersion agree on the sign, and span 0.46 eV, or 18% of r²SCAN+rVV10's value. RPBE, without dispersion, has the same sign as r²SCAN+rVV10."}], "notes": ["With 1 hfac, 1 of the surface's own O has changed site. That state's energy includes this, on which the methods can differ much.", "With 1 hfac, the Zr atom has moved 6.4 Å from its place in the rebuilt surface."], "states": {"about": "All of these are r²SCAN+rVV10's, unless a key names another method. An atom's number is its place in the cell, and a bonded neighbour is any atom within about 1.3 times the sum of the covalent radii. A slab's gap and edges are those of the whole thin slab at its k-points, surface states and underside included, so they aren't the material's own. Where a molecule has no bound empty level, its LUMO is a state of its box. The dipole is the whole cell's, and is positive where its positive end is on top. Numbers differ from state to state. Positions are those of the reacting atom, its ligands and their bonded neighbours, or of the atoms around a vacancy, with the vacuum along +z.", "each": [{"state": "the starting surface", "formula": "Zr₃₆O₄₈F₄₈", "other_starts_relaxed_by_dft_lie_higher_by_eV": [0.19, 0.33, 0.33, 0.37, 0.37, 0.43, 0.43, 0.85], "bonded_neighbours_Å": {"Zr112": "F128 1.89, F131 1.89, F95 1.90, F124 2.22, F130 2.22, F127 2.24"}, "bonds_that_tie_it_to_the_surface_Å": {"Zr112": [2.22, 2.22, 2.24]}, "bader_charges_e": {"Zr112": 2.82}, "gap_eV": {"r²SCAN+rVV10": 4.6, "HSE06-D3(BJ)": 5.74}, "band_edges_from_the_vacuum_eV": {"r²SCAN+rVV10": {"highest_filled": -9.79, "lowest_empty": -5.18}, "HSE06-D3(BJ)": {"highest_filled": -10.65, "lowest_empty": -4.91}}, "dipole_e_Å": -0.2, "positions_Å": "F95 0.27 -3.77 18.82; Zr112 -0.48 -2.16 18.16; F124 -1.20 -0.70 16.65; F127 0.88 -2.41 16.40; F128 -1.99 -1.82 19.26; F130 -1.85 -3.40 16.92; F131 0.73 -0.84 18.77"}, {"state": "the surface with 1 hfac on its Zr atom and 1 F fewer", "formula": "Zr₃₆C₅HO₅₀F₅₃", "other_starts_relaxed_by_dft_lie_higher_by_eV": [0.24, 0.25, 0.25, 0.61, 0.65, 1.3, 1.31, 1.37, 1.37], "bonded_neighbours_Å": {"Zr112": "F101 1.88, F131 2.13, F125 2.18, F121 2.19, F128 2.20, O132 2.12, O144 2.12"}, "bonds_that_tie_it_to_the_surface_Å": {"Zr112": [2.13, 2.18, 2.19, 2.2]}, "ligands'_bonds_to_metal_atoms_Å": ["hfac: O132–Zr112 2.12, O144–Zr112 2.12"], "rise_from_its_starting_place_Å": -0.41, "bader_charges_e": {"Zr112": 2.83, "O132": -1.2, "O144": -1.2, "sum over the ligands": -0.62}, "gap_eV": {"r²SCAN+rVV10": 3.34, "HSE06-D3(BJ)": 4.12}, "band_edges_from_the_vacuum_eV": {"r²SCAN+rVV10": {"highest_filled": -8.02, "lowest_empty": -4.68}, "HSE06-D3(BJ)": {"highest_filled": -8.55, "lowest_empty": -4.42}}, "dipole_e_Å": 0.13, "positions_Å": "F101 5.74 2.62 19.28; Zr112 6.41 1.77 17.75; F121 7.58 3.03 16.41; F125 5.10 3.15 16.69; F128 7.59 0.66 16.26; F131 4.84 0.55 17.00; O132 6.58 -0.09 18.74; C133 7.58 -0.80 19.09; C134 7.21 -2.23 19.48; F135 6.61 -2.83 18.45; F136 8.28 -2.95 19.82; F137 6.36 -2.21 20.51; C138 8.90 -0.37 19.15; C139 9.18 0.97 18.93; C140 10.60 1.51 19.15; F141 10.61 2.34 20.20; F142 11.48 0.53 19.38; F143 11.00 2.19 18.07; O144 8.35 1.87 18.60; H145 9.68 -1.06 19.41"}, {"state": "Hhfac", "formula": "C₅H₂O₂F₆", "bonded_neighbours_Å": {"H1": "O14 1.01"}, "bader_charges_e": {"H1": 0.65, "O14": -1.16}}, {"state": "HF", "formula": "HF", "bonded_neighbours_Å": {"H1": "F2 0.92"}, "bader_charges_e": {"H1": 0.72, "F2": -0.72}}, {"state": "the surface without its Zr atom and 4 F", "formula": "Zr₃₅O₄₈F₄₄", "other_starts_relaxed_by_dft_lie_higher_by_eV": [0.06, 0.09, 0.1, 0.12, 0.15, 1.17, 1.21, 1.3, 1.33, 1.37], "bonded_neighbours_Å": {"F123": "Zr105 1.89", "F126": "Zr111 1.89", "F121": "Zr102 1.89", "Zr105": "F123 1.89, F99 2.23, O92 2.12, O109 2.15, O89 2.19, O86 2.23, O79 2.25", "F124": "Zr106 1.90", "Zr112": "F127 1.88, F117 2.12, F100 2.24, F114 2.41, O85 2.06, O109 2.15, O89 2.16", "Zr106": "F124 1.90, F119 2.19, O88 2.11, O108 2.13, O85 2.16, O91 2.25, O80 2.30"}, "gap_eV": {"r²SCAN+rVV10": 4.55, "HSE06-D3(BJ)": 5.69}, "dipole_e_Å": 0.01, "positions_Å": "Zr105 8.45 9.46 14.56; Zr106 14.61 13.20 14.60; Zr112 11.37 10.92 15.24; F121 5.50 10.90 16.69; F123 8.24 9.57 16.44; F124 14.81 12.93 16.47; F126 4.81 7.33 17.01"}, {"state": "ZrF₃(hfac)", "formula": "ZrC₅HO₂F₉", "other_starts_relaxed_by_dft_lie_higher_by_eV": [0.06], "bonded_neighbours_Å": {"Zr1": "F3 1.90, F2 1.90, F4 1.90, O17 2.14, O5 2.20"}, "bader_charges_e": {"Zr1": 2.76, "F2": -0.68, "F3": -0.68, "F4": -0.69, "O5": -1.22, "O17": -1.23}, "homo_lumo_gap_eV": {"r²SCAN+rVV10": 3.57, "HSE06-D3(BJ)": 4.41}, "positions_Å": "Zr1 11.34 10.57 9.67; F2 11.42 11.13 11.48; F3 12.55 9.18 9.24; F4 12.16 12.06 8.80; O5 9.87 9.05 10.25; C6 8.70 8.76 9.91; C7 8.10 7.56 10.66; F8 8.87 6.48 10.49; F9 6.86 7.27 10.24; F10 8.03 7.83 11.97; C11 7.94 9.42 8.94; C12 8.49 10.50 8.27; C13 7.67 11.23 7.20; F14 6.45 10.70 7.04; F15 7.52 12.52 7.55; F16 8.31 11.18 6.03; O17 9.65 10.99 8.44; H18 6.94 9.09 8.71"}, {"state": "ZrF₄", "formula": "ZrF₄", "bonded_neighbours_Å": {"Zr1": "F5 1.90, F3 1.90, F2 1.90, F4 1.90"}, "bader_charges_e": {"Zr1": 2.75, "F5": -0.69}}]}, "notes_on_the_results": {"doubts": ["In the surface with 1 hfac on its Zr atom and 1 F fewer, 4 atoms that lay over 6 Å from the site have moved by over 0.9 Å, so its energy includes a wider rearrangement, and may depend on the cell."]}, "run_times": ["r²SCAN+rVV10 relaxation in our DFT code, with the learned potential PET-MAD choosing the steps, 40 runs (127 to 145 atoms): 41 to 286 s each on 16 vCPUs (AMD EPYC, AMD EPYC 9755, Intel Xeon).", "r²SCAN+rVV10 single point in our DFT code, with a search for lower electronic states, 40 runs (127 to 145 atoms): 79 to 490 s each on 16 vCPUs (AMD EPYC, AMD EPYC 9755, Intel Xeon).", "search for low forms with the learned potential PET-MAD and D3(BJ), 9 runs (127 to 145 atoms): 1,412 to 5,855 s each on 16 vCPUs (AMD EPYC, Intel Xeon).", "search for low forms with the learned potential PET-MAD and D3(BJ), 2 runs (132 atoms): 2,909 to 4,368 s each on 32 vCPUs (AMD EPYC, Intel Xeon).", "rev-vdW-DF2 single point in our DFT code, with a search for lower electronic states, 4 runs (127 to 145 atoms): 92 to 159 s each on 16 vCPUs (AMD EPYC 9755).", "RPBE single point in our DFT code, with a search for lower electronic states, 4 runs (127 to 145 atoms): 79 to 114 s each on 16 vCPUs (AMD EPYC 9755).", "HSE06-D3(BJ) single point in our DFT code, with a search for lower electronic states, 4 runs (127 to 145 atoms): 18 to 23 s each on one H100.", "ωB97M-V single point in our DFT code, with a search for lower electronic states, 4 runs (127 to 145 atoms): 46 to 54 s each on one H100.", "search for a molecule's low forms with the learned potential OrbMol-v2, 4 runs (2 to 18 atoms): 13 to 82 s each on 8 vCPUs (AMD EPYC, Intel Xeon).", "r²SCAN+rVV10 relaxation of a molecule in our DFT code, with the learned potential OrbMol-v2 choosing the steps, 5 runs (2 to 18 atoms): 12 to 40 s each on 16 vCPUs (AMD EPYC).", "r²SCAN+rVV10 single point of a molecule in our DFT code, with a search for lower electronic states, 3 runs (15 to 18 atoms): 29 to 68 s each on 16 vCPUs (AMD EPYC).", "rev-vdW-DF2 single point of a molecule in our DFT code, with a search for lower electronic states, 2 runs (15 to 18 atoms): 20 to 31 s each on 16 vCPUs (AMD EPYC).", "RPBE single point of a molecule in our DFT code, with a search for lower electronic states, 2 runs (15 to 18 atoms): 13 to 21 s each on 16 vCPUs (AMD EPYC).", "HSE06-D3(BJ) single point of a molecule in our DFT code, with a search for lower electronic states, 2 runs (5 to 15 atoms): 12 to 19 s each on one H200.", "ωB97M-V single point of a molecule in our DFT code, with a search for lower electronic states, 2 runs (5 to 15 atoms): 14 to 22 s each on one H200.", "r²SCAN+rVV10 single point of a molecule in our DFT code, with a search for lower electronic states, 2 runs (2 to 5 atoms): 32 to 44 s each on 8 vCPUs (AMD EPYC).", "rev-vdW-DF2 single point of a molecule in our DFT code, with a search for lower electronic states, 2 runs (2 to 5 atoms): 18 to 20 s each on 8 vCPUs (AMD EPYC).", "RPBE single point of a molecule in our DFT code, with a search for lower electronic states, 2 runs (2 to 5 atoms): 9 to 12 s each on 8 vCPUs (AMD EPYC).", "HSE06-D3(BJ) single point of a molecule in our DFT code, with a search for lower electronic states (2 atoms): 19 s on 8 vCPUs (AMD EPYC).", "ωB97M-V single point of a molecule in our DFT code, with a search for lower electronic states (2 atoms): 66 s on 8 vCPUs (AMD EPYC).", "HSE06-D3(BJ) single point of a molecule in our DFT code, with a search for lower electronic states (18 atoms): 14 s on one H100.", "ωB97M-V single point of a molecule in our DFT code, with a search for lower electronic states (18 atoms): 25 s on one H100."]}